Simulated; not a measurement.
{"series": "A free film of a compound in the phase antipolar orthorhombic (Pbca) with (201) faces, 5 layers of cations thick, at its crystal's own lattice, bare", "what_changes": "the compound", "about": "These values are gathered from the members' own records, and the series may have further members that aren't given here. A pair of members is compared in the methods that have both. The methods disagree on it if two put it in opposite orders, each by more than any stated margin, and it's otherwise too close to tell if one is within that margin. Signs are counted likewise. A percentage is null where the mean size is within the margin. Agreement between methods doesn't show that they're right.", "quantities": [{"quantity": "the mean surface energy of its two faces, in J/m²", "methods_and_checks": ["Single points, in VASP unless another code is named, on r²SCAN+rVV10 structures that the learned potential PET-MAD searched, at 0 K with static nuclei. One-shot HSE06 is HSE06's energy and levels on r²SCAN+rVV10's orbitals, without self-consistency. r²SCAN+rVV10's bare surface energies, as means over Wulff shapes, against 17 measured on oxides, nearly all by calorimetry on powders: 28% off on average (our mark is 25%), and 7 are too large in size; the changes between them are 79% off (mark 50%), and 37 of 49 go the right way. This missed our marks. The measurements disagree too: monoclinic ZrO2 has 3.45 J/m² by its heat of solution (Radha et al., 2009), and 1.93 by that of adsorbing water (Drazin and Castro, 2015). r²SCAN+rVV10's shifts of the outer atoms, against 18 from diffraction on TiO2, Al2O3, MgO and ZnO: 64% off on average (our mark is 40%), and 12 are too large in size; 16 of 18 have the right sign. This missed our marks. A search with twice the effort, from another seed, found a lower form, by over 0.02 J/m², in 0 of 40 bare films that keep their phase. The largest gain was 0.00 J/m², or 0% of their mean surface energy. The records give the forms so found, but a film with no such start may have missed as much."], "members": [{"member": "HfO2", "note": "A film that we count as having left this phase is 0.03 J/m² lower in r²SCAN+rVV10.", "r²SCAN+rVV10": 1.989, "r²SCAN": 1.731, "PBEsol": 1.606, "LDA": 1.85, "one-shot HSE06": 1.589}, {"member": "ZrO2", "note": "A film that we count as having left this phase is 0.03 J/m² lower in r²SCAN+rVV10.", "r²SCAN+rVV10": 1.779, "r²SCAN": 1.542, "PBEsol": 1.446, "LDA": 1.688, "one-shot HSE06": 1.445}, {"member": "Hf0.5Zr0.5O2", "note": "A film that we count as having left this phase is 0.02 J/m² lower in r²SCAN+rVV10.", "r²SCAN+rVV10": 1.873, "r²SCAN": 1.625, "PBEsol": 1.518, "LDA": 1.761, "one-shot HSE06": 1.508}], "agreement": {"margin": 0.02, "all methods": {"on_each_member's_sign": {"agree": 3, "disagree": 0}, "on_each_pair's_order": {"agree": 3, "disagree": 0}}, "r²SCAN against r²SCAN+rVV10": {"on_each_member's_sign": {"agree": 3, "disagree": 0}, "on_each_pair's_order": {"agree": 3, "disagree": 0}, "mean_difference": -0.248, "mean_absolute_difference_as_percent_of_the_mean_size": 13.2, "mean_absolute_difference_in_changes_between_members_as_percent_of_their_mean_size": 10.0}, "PBEsol against r²SCAN+rVV10": {"on_each_member's_sign": {"agree": 3, "disagree": 0}, "on_each_pair's_order": {"agree": 3, "disagree": 0}, "mean_difference": -0.357, "mean_absolute_difference_as_percent_of_the_mean_size": 19.0, "mean_absolute_difference_in_changes_between_members_as_percent_of_their_mean_size": 23.8}, "LDA against r²SCAN+rVV10": {"on_each_member's_sign": {"agree": 3, "disagree": 0}, "on_each_pair's_order": {"agree": 3, "disagree": 0}, "mean_difference": -0.114, "mean_absolute_difference_as_percent_of_the_mean_size": 6.1, "mean_absolute_difference_in_changes_between_members_as_percent_of_their_mean_size": 22.9}, "one-shot HSE06 against r²SCAN+rVV10": {"on_each_member's_sign": {"agree": 3, "disagree": 0}, "on_each_pair's_order": {"agree": 3, "disagree": 0}, "mean_difference": -0.366, "mean_absolute_difference_as_percent_of_the_mean_size": 19.5, "mean_absolute_difference_in_changes_between_members_as_percent_of_their_mean_size": 31.4}}}, {"quantity": "the film's energy over the compound's usual crystal, in meV per cation", "methods_and_checks": ["Single points, in VASP unless another code is named, on r²SCAN+rVV10 structures that the learned potential PET-MAD searched, at 0 K with static nuclei. One-shot HSE06 is HSE06's energy and levels on r²SCAN+rVV10's orbitals, without self-consistency. r²SCAN+rVV10's bare surface energies, as means over Wulff shapes, against 17 measured on oxides, nearly all by calorimetry on powders: 28% off on average (our mark is 25%), and 7 are too large in size; the changes between them are 79% off (mark 50%), and 37 of 49 go the right way. This missed our marks. The measurements disagree too: monoclinic ZrO2 has 3.45 J/m² by its heat of solution (Radha et al., 2009), and 1.93 by that of adsorbing water (Drazin and Castro, 2015). r²SCAN+rVV10's shifts of the outer atoms, against 18 from diffraction on TiO2, Al2O3, MgO and ZnO: 64% off on average (our mark is 40%), and 12 are too large in size; 16 of 18 have the right sign. This missed our marks. A search with twice the effort, from another seed, found a lower form, by over 0.02 J/m², in 0 of 40 bare films that keep their phase. The largest gain was 0.00 J/m², or 0% of their mean surface energy. The records give the forms so found, but a film with no such start may have missed as much."], "members": [{"member": "HfO2", "note": "A film that we count as having left this phase is 0.03 J/m² lower in r²SCAN+rVV10.", "r²SCAN+rVV10": 942.5, "r²SCAN": 843.4, "PBEsol": 783.8, "LDA": 882.9, "one-shot HSE06": 790.5}, {"member": "ZrO2", "note": "A film that we count as having left this phase is 0.03 J/m² lower in r²SCAN+rVV10.", "r²SCAN+rVV10": 857.4, "r²SCAN": 764.6, "PBEsol": 720.9, "LDA": 820.0, "one-shot HSE06": 733.7}, {"member": "Hf0.5Zr0.5O2", "note": "A film that we count as having left this phase is 0.02 J/m² lower in r²SCAN+rVV10.", "r²SCAN+rVV10": 894.1, "r²SCAN": 798.1, "PBEsol": 747.8, "LDA": 847.2, "one-shot HSE06": 757.5}], "agreement": {"margin": 3.0, "all methods": {"on_each_member's_sign": {"agree": 3, "disagree": 0}, "on_each_pair's_order": {"agree": 3, "disagree": 0}}, "r²SCAN against r²SCAN+rVV10": {"on_each_member's_sign": {"agree": 3, "disagree": 0}, "on_each_pair's_order": {"agree": 3, "disagree": 0}, "mean_difference": -96.0, "mean_absolute_difference_as_percent_of_the_mean_size": 10.7, "mean_absolute_difference_in_changes_between_members_as_percent_of_their_mean_size": 7.4}, "PBEsol against r²SCAN+rVV10": {"on_each_member's_sign": {"agree": 3, "disagree": 0}, "on_each_pair's_order": {"agree": 3, "disagree": 0}, "mean_difference": -147.0, "mean_absolute_difference_as_percent_of_the_mean_size": 16.4, "mean_absolute_difference_in_changes_between_members_as_percent_of_their_mean_size": 26.1}, "LDA against r²SCAN+rVV10": {"on_each_member's_sign": {"agree": 3, "disagree": 0}, "on_each_pair's_order": {"agree": 3, "disagree": 0}, "mean_difference": -48.0, "mean_absolute_difference_as_percent_of_the_mean_size": 5.3, "mean_absolute_difference_in_changes_between_members_as_percent_of_their_mean_size": 26.1}, "one-shot HSE06 against r²SCAN+rVV10": {"on_each_member's_sign": {"agree": 3, "disagree": 0}, "on_each_pair's_order": {"agree": 3, "disagree": 0}, "mean_difference": -137.0, "mean_absolute_difference_as_percent_of_the_mean_size": 15.3, "mean_absolute_difference_in_changes_between_members_as_percent_of_their_mean_size": 33.3}}}, {"quantity": "the film's gap, in eV", "methods_and_checks": ["Single points, in VASP unless another code is named, on r²SCAN+rVV10 structures that the learned potential PET-MAD searched, at 0 K with static nuclei. One-shot HSE06 is HSE06's energy and levels on r²SCAN+rVV10's orbitals, without self-consistency. The crystals' ionisation energies in HSE06, one-shot or self-consistent, against 9 from photoemission on oxides and GaN: 7% off on average (our mark is 10%), and 3 are too large in size; the changes between them are 71% off (mark 50%), and 24 of 27 go the right way. This missed our marks. A search with twice the effort, from another seed, found a lower form, by over 0.02 J/m², in 0 of 40 bare films that keep their phase. The largest gain was 0.00 J/m², or 0% of their mean surface energy. The records give the forms so found, but a film with no such start may have missed as much. One-shot gaps are wider than self-consistent ones by 10% in TiO2, 32% in CeO2, and within 5% of them in our other compounds that had both."], "members": [{"member": "HfO2", "note": "A film that we count as having left this phase is 0.03 J/m² lower in r²SCAN+rVV10.", "r²SCAN+rVV10": 3.78, "one-shot HSE06": 4.83}, {"member": "ZrO2", "note": "A film that we count as having left this phase is 0.03 J/m² lower in r²SCAN+rVV10.", "r²SCAN+rVV10": 3.68, "one-shot HSE06": 4.84}, {"member": "Hf0.5Zr0.5O2", "note": "A film that we count as having left this phase is 0.02 J/m² lower in r²SCAN+rVV10.", "r²SCAN+rVV10": 3.74, "one-shot HSE06": 4.83}], "agreement": {"margin": 0.05, "one-shot HSE06 against r²SCAN+rVV10": {"on_each_member's_sign": {"agree": 3, "disagree": 0}, "on_each_pair's_order": {"agree": 0, "disagree": 0, "too_close_to_tell": 3}, "mean_difference": 1.1, "mean_absolute_difference_as_percent_of_the_mean_size": 29.5, "mean_absolute_difference_in_changes_between_members_as_percent_of_their_mean_size": 110.0}}}, {"quantity": "the crystal's ionisation energy through the film's faces, as their mean, in eV", "methods_and_checks": ["Single points, in VASP unless another code is named, on r²SCAN+rVV10 structures that the learned potential PET-MAD searched, at 0 K with static nuclei. One-shot HSE06 is HSE06's energy and levels on r²SCAN+rVV10's orbitals, without self-consistency. The crystals' ionisation energies in HSE06, one-shot or self-consistent, against 9 from photoemission on oxides and GaN: 7% off on average (our mark is 10%), and 3 are too large in size; the changes between them are 71% off (mark 50%), and 24 of 27 go the right way. This missed our marks. A search with twice the effort, from another seed, found a lower form, by over 0.02 J/m², in 0 of 40 bare films that keep their phase. The largest gain was 0.00 J/m², or 0% of their mean surface energy. The records give the forms so found, but a film with no such start may have missed as much. One-shot gaps are wider than self-consistent ones by 10% in TiO2, 32% in CeO2, and within 5% of them in our other compounds that had both."], "members": [{"member": "HfO2", "note": "A film that we count as having left this phase is 0.03 J/m² lower in r²SCAN+rVV10.", "r²SCAN+rVV10": 6.98, "one-shot HSE06": 7.74}, {"member": "ZrO2", "note": "A film that we count as having left this phase is 0.03 J/m² lower in r²SCAN+rVV10.", "r²SCAN+rVV10": 6.83, "one-shot HSE06": 7.59}, {"member": "Hf0.5Zr0.5O2", "note": "A film that we count as having left this phase is 0.02 J/m² lower in r²SCAN+rVV10.", "r²SCAN+rVV10": 6.91, "one-shot HSE06": 7.66}], "agreement": {"margin": 0.05, "one-shot HSE06 against r²SCAN+rVV10": {"on_each_member's_sign": {"agree": 3, "disagree": 0}, "on_each_pair's_order": {"agree": 3, "disagree": 0}, "mean_difference": 0.757, "mean_absolute_difference_as_percent_of_the_mean_size": 11.0, "mean_absolute_difference_in_changes_between_members_as_percent_of_their_mean_size": 6.7}}}, {"quantity": "the mean surface stress, in N/m", "methods_and_checks": ["Single points, in VASP unless another code is named, on r²SCAN+rVV10 structures that the learned potential PET-MAD searched, at 0 K with static nuclei. One-shot HSE06 is HSE06's energy and levels on r²SCAN+rVV10's orbitals, without self-consistency. It hasn't been checked against measurements. A search with twice the effort, from another seed, found a lower form, by over 0.02 J/m², in 0 of 40 bare films that keep their phase. The largest gain was 0.00 J/m², or 0% of their mean surface energy. The records give the forms so found, but a film with no such start may have missed as much."], "members": [{"member": "HfO2", "note": "A film that we count as having left this phase is 0.03 J/m² lower in r²SCAN+rVV10.", "r²SCAN+rVV10": 2.64}, {"member": "ZrO2", "note": "A film that we count as having left this phase is 0.03 J/m² lower in r²SCAN+rVV10.", "r²SCAN+rVV10": 2.37}, {"member": "Hf0.5Zr0.5O2", "note": "A film that we count as having left this phase is 0.02 J/m² lower in r²SCAN+rVV10.", "r²SCAN+rVV10": 2.58}]}]}